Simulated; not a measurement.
{"series": "α-In₂Se₃-type In₂S₃ (fourfold side up) on α-In₂Se₃-type In₂S₃ (fourfold side down), antiparallel", "what_changes": "the density of added electrons", "about": "These values are gathered from the members' own records, and the series may have further members that aren't given here. A pair of members is compared in the methods that have both. The methods disagree on it if two put it in opposite orders, each by more than any stated margin, and it's otherwise too close to tell if one is within that margin. Signs are counted likewise. A percentage is null where the mean size is within the margin. Agreement between methods doesn't show that they're right.", "quantities": [{"quantity": "the potential's step in the first hollow (AbBcA BaCcB), in mV", "methods_and_checks": ["Plane-wave PAW DFT in VASP, for free-standing layers with static nuclei, each in its method's own structure. Each layer's type of structure is assumed, and it may never have been made in that form. A stacking's letters are its planes' sites from the bottom, with capitals for the anions and a space between layers. A step is the electrostatic potential in the vacuum above less that below. With carriers, r²SCAN+rVV10's steps are 38% off those measured in bilayers over one gate, and mostly too high. The atoms are held."], "members": [{"member": "−3×10¹³ electrons/cm²", "r²SCAN+rVV10": -2.2, "LDA": 15.0}, {"member": "−1×10¹³ electrons/cm²", "r²SCAN+rVV10": -2.9, "LDA": 16.8}, {"member": "−0.3×10¹³ electrons/cm²", "r²SCAN+rVV10": -3.2, "LDA": 17.5}, {"member": "0×10¹³ electrons/cm²", "r²SCAN+rVV10": -3.3, "LDA": 17.8}, {"member": "+0.3×10¹³ electrons/cm²", "r²SCAN+rVV10": -2.0, "LDA": 16.7}, {"member": "+1×10¹³ electrons/cm²", "r²SCAN+rVV10": 0.5, "LDA": 14.7}, {"member": "+3×10¹³ electrons/cm²", "r²SCAN+rVV10": 1.8, "LDA": 11.4}]}, {"quantity": "the energy of the bridge over the first hollow (AbBcA BaCcB), in meV per cell"}]}